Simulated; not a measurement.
{"title": "The resistivity that dilute Li adds to Rh", "method": "Plane-wave PAW DFT in our DFT code, at 570 eV with a Fermi–Dirac smearing of 0.1 eV. In a small cell of 64 sites, r²SCAN relaxed each defect from one or more shaken starts with no symmetry, and the lowest end was searched for lower electronic and magnetic states in each functional but LAK, which is run without spin, and only where r²SCAN finds no moment. A moment that gains under 0.01 eV is dropped. That form, and up to two within 0.2 eV of it, were then relaxed with their symmetry held in a large cell of 216 sites at the crystal's own lattice, which chose between them. The resistivity is that of a lone defect in the infinite metal, to all orders in the large cell's self-consistent potential (on 4×4×4 k-points), and is averaged over its equivalent sites and orientations. One at.% is one defect for each 100 of the crystal's atoms. PBEsol, RPBE and LAK take the same structure, scaled to their own volume of the crystal. It's the cold, dilute limit, with no phonons, clusters or Kondo effect, and with no spin–orbit coupling unless that is named.", "our tests": "In our r²SCAN tests on about ten symmetric defects in six good metals, a denser mesh or a smearing of 0.04 eV changed the resistivity by at most 2%, and a cell of half the size by at most 4% (or 5% for one very weak scatterer). On 28 impurities' places, about twice as many fresh starts of the same kinds found nothing lower by more than about 0.01 eV, but other kinds of start often did. The functionals' spread is no bound on the error. Where H, B, C, N, O, F, P, S, Cl or Ar stands for a host atom, it was also searched from farther off that site. That found a lower form or pair at about one site in five, as their records say. Other guests had that search only in a few roomy hosts. About 600 of the searched sites also had a wider search in VASP, which led to a still lower form or pair at about 4% of them, so some of the rest probably have one too.", "lab check": "This method passed its lab check on elemental metals. The main method differed from the measured residual resistivities of 67 solutes and vacancies, in 12 elemental metals, by 30% on average, where our limit for passing is 35%. The 6 vacancies were off by a factor of 1.6 on average (5 too high), and the 12 solutes in cobalt by a factor of 1.6 on average (11 too low). The worst was a magnetic solute, too low by a factor of 4.9 in r²SCAN, but within a quarter in three other functionals. The main method differed from 6 less certain values, among them Ru's only two, by a factor of 2.3 on average. We found no measurement for Rh, Ir or a compound.", "host": {"formula": "Rh", "structure": "fcc", "space group": "Fm-3m (225)", "a, b and c in r²SCAN, Å": [3.802, 3.802, 3.802]}, "defects": [{"defect": "Li on the Rh site", "the added resistivity in the dilute limit, in µΩ·cm per at.%, as a mean over directions": {"r²SCAN": 3.14, "PBEsol": 3.18, "RPBE": 3.19, "LAK": 3.12}, "the methods' range, as % of their mean": 2, "that resistivity from the small cell, in r²SCAN": {"relaxed": 3.08, "with the host's atoms left on their sites": 3.07}, "the relaxed defect, in r²SCAN": {"nearest atoms' distances from it, Å (and those of their sites in the perfect crystal)": ["12 Rh at 2.68 (2.69)"], "largest move of a host atom, Å": 0.02, "swelling of the crystal at a fixed number of sites, Å³, from the stress": -2.0, "Bader charge, e": 0.85}, "search": {"starts": 1}}], "series": ["The resistivity of Li in place of an atom in conductors for wiring", "The resistivity of foreign atoms on the Rh site of Rh"], "structures, in r²SCAN": {"crystal": {"primitive vectors, Å": [[0.0, 1.9011, 1.9011], [1.9011, 0.0, 1.9011], [1.9011, 1.9011, 0.0]], "atoms, Å": ["Rh 0 0 0"], "supercell, in primitive vectors": [[6, 0, 0], [0, 6, 0], [0, 0, 6]]}, "Li on the Rh site": {"place in the crystal, Å": [0.0, 0.0, 0.0], "nearest atoms, from there": ["Li 0 0 0", "Rh 1.892 1.892 0", "Rh -1.892 -1.892 0", "Rh 1.892 0 1.892", "Rh 0 -1.892 1.892", "Rh -1.892 0 -1.892", "Rh 0 1.892 -1.892", "Rh 0 1.892 1.892", "Rh -1.892 0 1.892", "Rh -1.892 1.892 0", "Rh 0 -1.892 -1.892", "Rh 1.892 0 -1.892", "Rh 1.892 -1.892 0", "Rh 0 0 3.782", "Rh 0 3.782 0", "Rh -3.782 0 0", "Rh 3.782 0 0", "Rh 0 -3.782 0", "Rh 0 0 -3.782"]}}, "run_times": ["r²SCAN relaxation of the perfect crystal in our DFT code (1 atoms): 4 s on 8 vCPUs (AMD EPYC).", "r²SCAN relaxations from several starts, without symmetry, in our DFT code (64 atoms): 953 s on 16 vCPUs (Intel Xeon 6975P-C).", "r²SCAN search for lower electronic states in our DFT code (64 atoms): 1,271 s on 16 vCPUs (Intel Xeon Platinum 8259CL).", "PBEsol stresses of the perfect crystal, for its volume, in our DFT code (1 atoms): 6 s on 8 vCPUs (AMD EPYC).", "PBEsol search for lower electronic states in our DFT code (64 atoms): 300 s on 16 vCPUs (AMD EPYC 9755).", "RPBE stresses of the perfect crystal, for its volume, in our DFT code (1 atoms): 6 s on 8 vCPUs (AMD EPYC).", "RPBE search for lower electronic states in our DFT code (64 atoms): 214 s on 16 vCPUs (Intel Xeon 6975P-C).", "r²SCAN relaxation in our DFT code (216 atoms): 184 s on 16 vCPUs (Intel Xeon 6975P-C).", "r²SCAN residual resistivity in our DFT code, 3 runs (64 to 216 atoms): 65 to 1,390 s each on 16 vCPUs (AMD EPYC, Intel Xeon).", "PBEsol residual resistivity in our DFT code (216 atoms): 907 s on 16 vCPUs (Intel Xeon).", "RPBE residual resistivity in our DFT code (216 atoms): 403 s on 16 vCPUs (AMD EPYC).", "LAK stresses of the perfect crystal, for its volume, in our DFT code (1 atoms): 7 s on 8 vCPUs (AMD EPYC).", "LAK residual resistivity in our DFT code (216 atoms): 653 s on 16 vCPUs (Intel Xeon).", "r²SCAN single point on the perfect supercell in our DFT code, 2 runs (64 to 216 atoms): 8 to 53 s each on 16 vCPUs (AMD EPYC).", "PBEsol single point on the perfect supercell in our DFT code (216 atoms): 42 s on 16 vCPUs (AMD EPYC).", "RPBE single point on the perfect supercell in our DFT code (216 atoms): 40 s on 16 vCPUs (AMD EPYC).", "r²SCAN stresses of the perfect crystal, for its volume, in our DFT code (1 atoms): 9 s on 8 vCPUs (AMD EPYC)."]}